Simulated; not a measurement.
{"formula": "Bi2Si3O9", "space_group": "P6_3/m", "property": "surface energy and band edges", "of": {"face": "(1 0 -1 0)", "termination": "2 O, with Bi2O2 at 0.48 Å, Si at 0.81 Å, O at 1.00 Å, Si at 1.20 Å, O at 1.34 Å and 2 O at 2.00 Å beneath it as cut"}, "method": {"name": "r²SCAN on a slab, with HSE06 for the band edges that are marked so", "program": "dft", "known_error": "In our tests on ten faces, ionisation energies were on average 0.4 eV off in HSE06 and 0.8 in r²SCAN, and up to 1.1 and 1.7 too low (MgO), and seven faces' affinities 0.3 and 0.4 eV off on average, and up to 0.9 and 1.2; the surface energy is untested."}, "notes": ["The band edges are the crystal's own, and leave out the face's states in the gap.", "The cut breaks 6.1 Bi–O (2.15 Å) bonds per nm², besides 6.1 Bi–O (2.70 Å) contacts, for the two new faces together.", "The slab is bare and stoichiometric. A learned potential (PET-OMat) chose its cut and starting positions, from which r²SCAN relaxed it, with its middle held. A reconstruction may have been missed.", "The remaining notes are on the crystal's structure and ground state.", "With spin–orbit coupling a gap in r²SCAN is usually too narrow, so it needn't be nearer the real one than the gap without."], "caution": "Some of these results are doubtful; see the notes after them.", "values": {"surface_energy_J_per_m2": 0.94, "ionisation_energy_eV": 7.79, "electron_affinity_eV": 3.49, "ionisation_energy_hse06_eV": 8.37, "electron_affinity_hse06_eV": 3.28, "gap_at_face_eV": 2.78, "filled_surface_states_above_valence_top_eV": 1.08, "empty_surface_states_below_conduction_bottom_eV": 0.44, "tensile_surface_stress_averaged_over_directions_N_per_m": 1.4, "outer_atoms_move_out_from_slab_middle_A": {"O": -0.05}}, "structure": {"cell": {"a": 6.844, "c": 9.509}, "sites": [["Bi", "4f", "1/3", "2/3", 0.0253], ["Si", "6h", 0.2793, 0.0653, 0.25], ["O", "6h", 0.0565, 0.8102, 0.25], ["O", "12i", 0.0787, 0.6632, 0.6086]], "relaxed_in": "r²SCAN", "starting_structure": "a calculated one from the Materials Project", "slab": {"atoms": 84, "thickness_A": 17.8, "surface_cell": {"a": 6.84, "b": 9.51, "gamma": 90.0}}}, "ground_state": {"method": "r²SCAN", "program": "dft", "energy_above_hull_meV_per_atom": 3, "magnetic_order": "none"}, "notes_on_the_results": {"notes": ["The surface stress isn't converged with thickness: a thinner slab gives 1.1 N/m.", "The values leave out spin–orbit coupling, which takes the crystal's gap from 4.30 to 3.99 eV, and can move both band edges.", "The remaining notes are on the crystal's structure and ground state.", "Without spin–orbit coupling, a wide gap in r²SCAN of an oxide of Bi is typically within about 10% of the measured edge of absorption."]}, "run_times": {"this_property": ["The learned potential PET-OMat, first guess at the structure, which DFT may not use (28 atoms): 6 s on 4 vCPUs (AMD EPYC).", "The learned potential PET-OMat, screening and relaxations of candidate slabs, 4 runs: from 2.4 min (at most 128 atoms, 1 face) to 12 min (at most 128 atoms, 9 faces) on 16 vCPUs (AMD EPYC), summing to 25 min.", "r²SCAN relaxation in a fixed cell, 6 runs (cell with vacuum): from 53 s (56 atoms, 9 k-points, 5 steps) to 13 min (112 atoms, 6 k-points, 9 steps) on 16 vCPUs, summing to 25 min.", "r²SCAN single point, 7 runs (cell with vacuum): from 8 s (56 atoms, 9 k-points) to 78 s (112 atoms, 6 k-points) on 16 vCPUs (AMD EPYC), summing to 4.2 min.", "r²SCAN single point, 5 runs: from 5 s (28 atoms, 3×3×3 k-mesh) to 33 s (56 atoms, 4 k-points, cell with vacuum) on 4 vCPUs (AMD EPYC), summing to 71 s.", "r²SCAN single point with band energies, 3 runs (cell with vacuum): from 55 s (84 atoms, 9 k-points, bands at 8 k-points) to 2.8 min (112 atoms, 6 k-points, bands at 17 k-points) on 16 vCPUs (AMD EPYC), summing to 5.6 min.", "r²SCAN single point with band energies, 2 runs (28 atoms, bands at 1 k-point): 6 s (18 k-points) and 6 s (3×3×3 k-mesh) on 4 vCPUs (AMD EPYC).", "HSE06 single point, 3 runs: from 63 s (28 atoms, 18 k-points) to 6.2 min (56 atoms, 4 k-points, cell with vacuum) on 16 vCPUs, summing to 10 min.", "HSE06 single point (84 atoms, 4 k-points, cell with vacuum): 18 min on 32 vCPUs (AMD EPYC).", "Together these used 28 vCPU-hours.", "These runs were for 3 cuts of its faces together."]}}